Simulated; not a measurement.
{"formula": "LaAu3F12", "space_group": "R-3c", "property": "band gap under pressure", "method": {"name": "r²SCAN, from cells of slightly less and more volume with the shape and atoms relaxed, at 0 K", "program": "dft", "known_error": "In our tests of r²SCAN on nine mostly stiff crystals without moments, the gap's dE/d ln V was on average 1.0 eV from the measured one and its dE/dP 7 meV per GPa, though a soft crystal's error per GPa can be many times that."}, "notes": ["The slopes leave out spin–orbit coupling, which can change them.", "The remaining notes are on the crystal's structure and ground state.", "In our tests on compounds of Rh, Ir, Pd, Pt or Au with oxygen or a halogen, the gap in r²SCAN was typically 30 to 50% narrower than HSE06's, which may itself be too wide.", "With spin–orbit coupling a gap in r²SCAN is usually too narrow, so it needn't be nearer the real one than the gap without."], "caution": "Some of these results are doubtful; see the notes after them.", "values": {"gap_slope_with_pressure_meV_per_GPa": 26.7, "gap_slope_with_log_volume_eV": -0.76, "least_direct_gap_slope_with_log_volume_eV": -0.75, "hydrostatic_bulk_modulus_GPa": 28.5}, "structure": {"cell": {"a": 10.627, "c": 16.326}, "sites": [["La", "6a", 0, 0, 0.25], ["Au", "18e", 0.412, 0, 0.25], ["F", "18e", 0.2284, 0, 0.25], ["F", "18e", 0.5913, 0, 0.25], ["F", "36f", 0.0143, 0.1628, 0.8612]], "relaxed_in": "r²SCAN", "starting_structure": "a measured one from the Crystallography Open Database"}, "ground_state": {"method": "r²SCAN", "program": "dft", "energy_above_hull_meV_per_atom": 0, "band_gap_eV": 2.82, "band_gap_with_spin_orbit_eV": 2.69, "magnetic_order": "none"}, "notes_on_the_results": {"notes": ["With 2% less and more volume (steps of 0.02 in ln V), and the shape and atoms relaxed, the pressure changes by +0.56 and −0.58 GPa, which is a bulk modulus of 28.5 GPa. Each 1% of volume changes a by 0.05% and c by 0.91%.", "The r²SCAN gap changes by +15 meV when squeezed and by −15 meV when stretched, so dE/d ln V is −0.76 eV and dE/dP is 26.7 meV per GPa.", "The gap stays direct, so the least direct gap has nearly the same slope.", "A slope of under 1 eV in the volume is within the method's error, so even its sign is unsure.", "The remaining notes are on the crystal's structure and ground state.", "The ground state's band edges weren't searched for again with spin–orbit coupling, so its gap with that may be too wide."]}, "run_times": {"this_property": ["r²SCAN relaxation in a fixed cell, 5 runs (32 atoms, 80 k-points): from 19 s (3 steps) to 38 s (5 steps) on 16 vCPUs (AMD EPYC), summing to 2.3 min.", "r²SCAN single point with band energies, 3 runs (32 atoms, 3×3×3 k-mesh, bands at 24 k-points): 11 to 14 s each on 16 vCPUs (AMD EPYC), summing to 38 s.", "Together these used 47 vCPU-minutes."]}}